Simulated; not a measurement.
{"formula": "Bi2OSe2", "space_group": "P4/nmm", "property": "barrier to an ion's migration", "of": {"ion": "Bi", "charge": 3, "mechanism": "interstitial", "path": "the easiest"}, "method": {"name": "HSE06 in a supercell, on paths from nudged elastic bands in the learned potential PET-MAD", "program": "The DFT code, with UPET 0.3.1 and ASE 3.30 for the paths", "known_error": "In our tests on 21 barriers of charged defects in insulators, nearly all of them vacancies, HSE06 missed the measured one by 0.16 eV on average and was too low in 17, where r²SCAN missed by 0.13 eV; none of those had a charge of over 2, for which supercells err more."}, "notes": ["The barrier is the least energy, above the lowest form of one isolated interstitial, at which the hops that were found join into an endless path. The energy to make the interstitial, its binding to other defects, and zero-point motion are left out.", "The potential's own figures, the hops' lengths and the size corrections come from structures that the learned potential PET-MAD relaxed and DFT didn't. The potential was trained on r²SCAN, and has no notion of charge.", "Each energy has its own size correction, for the strain between the defect and its periodic copies, which the potential finds in a cell of 320 atoms.", "HSE06 samples the supercell's whole zone with one special k-point.", "The search follows a limited number of forms and hops, and can miss a lower path.", "Fixed settings of the search for hops, unless a run says otherwise: BFGS relaxes the defect's forms to 0.015 eV/Å or for 150 steps, whichever comes first. Each hop is first relaxed halfway along, in up to 5 of the roomiest ways past the atoms in between. Only hops that may bear on a barrier, and a few more, get a band, by one of those ways. Another way gets one only if its middle lies below that band's top, so a lower way can be missed. A band starts with 5 to 9 images between its ends, and has springs of 1 eV/Å² and the improved tangent. FIRE moves it to 0.3 eV/Å or for 25 steps, and then, with its top image climbing and looser limits for the others, to 0.04 eV/Å or for 80 steps. A band that passes a resting place is split there. A top image that hasn't settled is then moved on its own, by BFGS. A hop is given up if its ends relax to other places, if over 0.12 eV/Å is left on its top image, or if an atom jumps over 2.2 Å between images. In a larger cell BFGS relaxes each form and saddle to 0.01 eV/Å or for 110 steps, with a saddle kept from moving along its unstable mode, or along its band if none is found. It counts as lost there if its fastest atom's distance to one of its 4 nearest neighbours changes by over 0.3 Å. Any band still running 120 minutes into the search is stopped, and so is any relaxation at 180 minutes.", "Fixed settings of the denser bands in PET-MAD: up to 12 hops that still have no saddle, and may decide the easiest path or the barrier that was asked for, get such bands from two starts, and keep the lower. Those have 7 to 35 images between their ends, whatever number the run has set, and springs of 5 eV/Å². FIRE moves them whole for up to 250 steps, and only then do their top images climb, by BFGS. They are given up 220 minutes into the search, and in this potential the search's other two limits on time are 180 minutes longer than usual.", "Fixed settings of DFT's correction of a hop: it takes up to 10 quasi-Newton steps, which start from the potential's force constants and move no atom over 0.2 Å. They end once the next is predicted to change the energy by under 0.02 eV, or 0.06 after the last that is allowed, and that change is added. A saddle whose first forces reach 0.15 eV/Å (rms) is also tested by a step off it, if any step is left. HSE06 takes its own such steps after the semilocal functional's, from that one's geometry and force constants wherever it has settled the cell.", "The values leave out spin–orbit coupling.", "The remaining notes are on the crystal's structure and ground state.", "The ground state's two gaps alone don't show whether spin–orbit coupling has inverted the bands.", "Without spin–orbit coupling, the gap in r²SCAN+rVV10 of a compound of Pb, Bi or Po can be far wider than the real one, as it is in PbTe and Bi₂Te₃.", "With spin–orbit coupling a gap in r²SCAN+rVV10 is usually too narrow, unless the bands are inverted, so it needn't be nearer the real one than the gap without."], "caution": "Some of these results are doubtful; see the notes after them.", "structure": {"origin_choice": 2, "cell": {"a": 4.04, "c": 14.621}, "sites": [["Bi", "2c", 0.25, 0.25, 0.0835], ["Bi", "2c", 0.25, 0.25, 0.6365], ["O", "2a", 0.75, 0.25, 0], ["Se", "2c", 0.25, 0.25, 0.3999], ["Se", "2c", 0.25, 0.25, 0.8168]], "relaxed_in": "r²SCAN+rVV10", "starting_structure": "a calculated one from the Materials Project"}, "values": {"barrier_eV": 1.07, "path_crosses_the_crystal": "in the ab plane", "hops_calculated_in_DFT": [{"between": "two like interstitial sites", "length_Å": 4.04, "direction": "along a", "saddle_above_the_lowest_form_eV": 1.07}], "neighbours_of_the_moving_ion": {"at_the_limiting_saddle": "4 Se at 2.75 to 2.81 Å and 1 O at 3.43 Å", "nearest_other_atom_there": "Bi at 3.29 Å", "nearest_Se_there_had_they_not_moved": "2.14 to 3.14 Å"}, "size_correction_in_the_barrier_eV": 0.12, "by_the_learned_potential_alone": {"barrier_eV": 1.07, "energies_along_the_limiting_hop_without_size_correction_eV": [0.0, 0.2, 0.59, 0.85, 0.94, 0.88, 0.61, 0.2, 0.0], "limiting_hop_bows_by_Å": 0.2}}, "ground_state": {"method": "r²SCAN+rVV10", "program": "dft", "energy_above_hull_meV_per_atom": 32, "magnetic_order": "none"}, "notes_on_the_results": {"notes": ["The supercell has 80 atoms and repeats every 11.4 Å, with the crystal's lattice held. The interstitial is made by adding Bi³⁺, against a uniform background charge, so no polaron goes with it. A real interstitial may take a lower charge than that. The lattice is r²SCAN+rVV10's, and HSE06's own could give another barrier. Nothing is added to HSE06 for the dispersion forces that the ground state's method has. The potential has no notion of charge, so its own energies may be those of another charge.", "As the potential relaxes it, without DFT, the interstitial is at (0.25, 0.25, 0.23), with 5 Se at 2.89 to 2.96 Å, 4 O at 4.10 Å, 1 Bi at 2.90 Å and 4 more Bi at 3.71 Å.", "For comparison, r²SCAN+rVV10 by the DFT code puts the limiting saddle 1.05 eV above the same form of the interstitial, with the same correction for the cell's size, where HSE06 has 1.07.", "On the interstitial as r²SCAN+rVV10 had relaxed it, HSE06 found forces of 0.10 eV/Å (rms), and took 1 step, which moved atoms by up to 0.05 Å. On the saddle as r²SCAN+rVV10 had relaxed it, HSE06 found forces of 0.12 eV/Å (rms), and took 1 step, which moved atoms by up to 0.08 Å.", "Of 5 candidate hops, the potential has a finished band for 3. The search dropped 1 of the 5 beforehand, for lying over about 5 eV halfway or for sliding to another resting place. With no correction for the cell's size, it has the limiting hop's top at 0.94 eV. The lowest hops that this calculation left to the potential are one in which 2 atoms move together, by 3.48 and 3.46 Å, with its top at 1.28 eV; one in which 2 atoms move together, by 3.48 and 3.47 Å, at 1.48 eV. Those with no finished band include one in which 2 atoms move, by 5.37 and 2.12 Å, whose roughly relaxed middle lies at 2.26 eV.", "In the supercell the potential has 0.94 eV for the saddle that limits its own easiest path, and on the same structures, with no atom moved, a second potential, PET-OMat, has 0.62 eV."]}, "run_times": {"this_property": ["HSE06 single point (10 atoms, 36 k-points): 11 s on 16 vCPUs (AMD EPYC).", "HSE06 single point, 4 runs (81 atoms, 1 k-point, charged cell): 77 s to 1.7 min each on 32 vCPUs (AMD EPYC), summing to 6.0 min.", "r²SCAN+rVV10 single point (10 atoms, 36 k-points): 9 s on 4 vCPUs (AMD EPYC).", "r²SCAN+rVV10 single point, 6 runs (81 atoms, 1 k-point, charged cell): 18 to 21 s each on 16 vCPUs (AMD EPYC), summing to 2.0 min.", "The learned potential PET-MAD, relaxations and nudged elastic bands for an interstitial's hops, then single points of the smaller cell in PET-OMat (81 atoms, at least 3 paths, minima and saddles relaxed again with 321 atoms): 6.8 min on 16 vCPUs (AMD EPYC).", "The learned potential PET-MAD, finite-difference Hessian to precondition DFT's steps, 2 runs (81 atoms): 62 s to 1.9 min each on 4 vCPUs.", "Together these used 5.8 vCPU-hours."]}}